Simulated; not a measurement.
{"formula": "NaPt3O4", "space_group": "Pm-3n", "property": "relaxed structure and formation energy", "method": {"name": "r²SCAN", "program": "dft", "known_error": "On oxides and halides in our tests, it missed measured formation enthalpies by 0.07 eV per atom and volumes by 1% on average. Its competing phases and elements may have used any of our builds. Put on one zero, their energies agreed within 0.13 meV per atom in nine of ten, but about one magnetic run in fifty ended in another state."}, "notes": ["A learned potential took the relaxation's first steps, and DFT finished it. No distortion of lower symmetry was looked for, except any that an order of spins or orbitals brings, so the crystal may be unstable against one.", "The values with spin–orbit coupling rest on a further run, with no atom moved. All the others leave it out.", "The hull is built from a list of measured and predicted phases of these elements, in the same method. Most of those were relaxed by a learned potential and then loosely by DFT, which in a few left the potential's cell as it was.", "In our tests the cohesive energies of 22 transition metals missed by 0.4 eV per atom on average, and a compound carries its elements' errors in proportion.", "The states at the Fermi level are averaged over about 0.1 eV.", "The formation energy is relative to bcc Na, fcc Pt and O₂ molecules.", "Our list of phases has no other structure of this formula, so none was compared."], "values": {"formation_energy_eV_per_atom": -0.91, "energy_above_hull_meV_per_atom": 0, "cohesive_energy_eV_per_atom": 4.6, "band_gap_eV": 0.0, "states_at_fermi_level_per_eV_per_atom": 0.13, "unenhanced_sommerfeld_coefficient_mJ_per_K2_per_mol_of_atoms": 0.31, "density_g_per_cm3": 12.05, "volume_Å3_per_atom": 11.58, "magnetic_order": "none", "list_of_orders": [{"order": "parallel spins", "energy_meV_per_magnetic_atom": -2.8}, {"order": "no moments", "energy_meV_per_magnetic_atom": 0}], "formation_energy_with_spin_orbit_eV_per_atom": -0.915, "band_gap_with_spin_orbit_eV": 0.0, "states_at_fermi_level_with_spin_orbit_per_eV_per_atom": 0.13, "dimensions_of_bonding": 3, "is_polar": false, "nearest_neighbours_Å": {"Pt–O": 2.02, "Na–O": 2.47}, "neighbours": {"Na": "8 O at 2.47 Å [NaO₈ cube]", "Pt": "4 O at 2.02 Å and 2 Pt at 2.85 Å [PtO₄ square]", "O": "3 Pt at 2.02 Å and 2 Na at 2.47 Å"}, "shortest_distances_of_other_pairs_Å": {"Na–Pt": 3.19}, "lowest_mixture_of_other_formulas": [{"formula": "Na3Pt12O16", "space_group": "Fm-3", "share_of_atoms": 0.842, "formation_energy_eV_per_atom": -0.843, "structure_is_from": "the Materials Project"}, {"formula": "Na2PtO3", "space_group": "Fddd", "share_of_atoms": 0.13, "formation_energy_eV_per_atom": -1.335, "structure_is_from": "the Materials Project"}, {"formula": "Pt", "share_of_atoms": 0.027}], "energy_above_that_mixture_meV_per_atom": -25}, "measured": ["Measured at an unlisted temperature: a = 5.689 Å (Experientia 6, 379, 1950; COD 1539928). The relaxed volume is 0.6% larger.", "Measured: volume 11.51 Å³/atom (diffraction)."], "structure": {"cell": {"a": 5.701}, "sites": [["Na", "2a", 0, 0, 0], ["Pt", "6c", 0.25, 0, 0.5], ["O", "8e", 0.25, 0.25, 0.25]], "relaxed_in": "r²SCAN", "before_relaxation": {"source": "a measured one from the Crystallography Open Database", "space_group": "Pm-3n", "cell": {"a": 5.689}, "sites": [["Na", "2a", 0, 0, 0], ["Pt", "6c", 0.25, 0, 0.5], ["O", "8e", 0.25, 0.25, 0.25]]}}, "notes_on_the_results": {"notes": ["Through its 8 O, Na shares edges with 12 Pt, and corners with 8 Na. Through its 4 O, Pt shares edges with 4 Na, and corners with 8 Pt (Pt–O–Pt 120°).", "The relaxed crystal is itself among the listed phases, one from the Materials Project, and the Materials Project or the COD lists a sample in its space group.", "This is the lowest state found from seven collinear starts. The list's distances and energies, per Pt, are from rougher runs with fewer k-points, on the structure relaxed from parallel spins. With the two compared states relaxed and with the full k-points, the lowest of them loses its moments."]}, "run_times": {"relaxation_and_ground_state": ["r²SCAN single point, 11 runs (16 atoms): from 6 s (5×5×5 k-mesh, light settings) to 30 s (5×5×5 k-mesh, spin-polarised, light settings) on 4 vCPUs (AMD EPYC), summing to 2.6 min.", "r²SCAN single point, 3 runs (32 atoms, spin-polarised, light settings): from 8 s (4×4×4 k-mesh) to 14 s (54 k-points) on 16 vCPUs (AMD EPYC), summing to 34 s.", "r²SCAN relaxation, 2 runs (16 atoms, 256 k-points, spin-polarised, 4 steps): 8 to 9 s each on 16 vCPUs (AMD EPYC).", "r²SCAN single point with band energies, 2 runs (16 atoms, 256 k-points, bands at 55 k-points): 18 s each on 4 vCPUs (AMD EPYC).", "r²SCAN single point with density of states (16 atoms, 5×5×5 k-mesh, 10×10×10 k-mesh for the density of states): 13 s on 4 vCPUs (AMD EPYC).", "r²SCAN+SOC single point with density of states (16 atoms, 5×5×5 k-mesh, 10×10×10 k-mesh for the density of states): 16 s on 16 vCPUs (AMD EPYC).", "Together these used 32 vCPU-minutes."]}}